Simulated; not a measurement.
{"formula": "Ca5As4P4", "space_group": "C2/m", "property": "elastic stiffness", "method": {"name": "r²SCAN, from the stresses under strains of about 1% with the atoms relaxed, at 0 K", "program": "dft", "known_error": "In our tests of r²SCAN on semiconductors and insulators without moments, the bulk modulus was typically 6% from the measured one (167 crystals), and the shear modulus 4%, mostly too high (57)."}, "notes": ["The constants are the independent ones, in Voigt's notation, with x along a and y in the plane of a and b.", "The first three moduli are a polycrystal's, as Hill's means of Reuss's and Voigt's bounds, and they give the sound speeds and the Debye temperature. The hydrostatic bulk modulus is a single crystal's, in the limit of zero pressure. The minimum conductivity is Cahill's estimate of what vibrations alone would carry in the same solid fully disordered, at high temperature, and isn't the crystal's.", "An elastically stable crystal can still have unstable vibrations.", "The remaining notes are on the crystal's structure and ground state.", "The gap in r²SCAN is typically 20 to 30% too narrow, by our tests."], "values": {"bulk_modulus_GPa": 51.2, "shear_modulus_GPa": 37.5, "young_modulus_GPa": 90.4, "poisson_ratio": 0.21, "elastically_stable": true, "elastic_constants_GPa": {"C11": 98.3, "C12": 26.7, "C13": 28.0, "C22": 103, "C23": 26.0, "C33": 98.3, "C44": 39.6, "C55": 42.3, "C66": 37.6, "C15": -6.9, "C25": 10.5, "C35": 0.4, "C46": 10.4}, "density_g_per_cm3": 3.34, "hydrostatic_bulk_modulus_GPa": 51.2, "bulk_modulus_bounds_GPa": [51.2, 51.2], "shear_modulus_bounds_GPa": [36.5, 38.5], "universal_anisotropy_index": 0.28, "bulk_over_shear_modulus": 1.37, "young_moduli_along_x_y_z_GPa": [84.5, 88.8, 86.8], "linear_compressibilities_along_x_y_z_per_TPa": [6.51, 6.4, 6.63], "longitudinal_sound_speed_km_per_s": 5.51, "transverse_sound_speed_km_per_s": 3.35, "mean_sound_speed_km_per_s": 3.7, "debye_temperature_K": 383, "minimum_lattice_thermal_conductivity_W_per_m_K": 0.82}, "structure": {"cell": {"a": 7.038, "b": 12.196, "c": 7.623, "beta": 108.37}, "sites": [["Ca", "2a", 0, 0, 0], ["Ca", "4g", 0, 0.3297, 0], ["Ca", "4h", 0, 0.1619, 0.5], ["As", "8j", 0.2349, 0.3439, 0.7406], ["P", "4i", 0.279, 0, 0.7402], ["P", "4i", 0.454, 0, 0.3394]], "relaxed_in": "r²SCAN", "starting_structure": "a calculated one, made by putting other elements into a structure from the Materials Project or the Crystallography Open Database and relaxing it with the learned potential PET-OMat"}, "ground_state": {"method": "r²SCAN", "program": "dft", "energy_above_hull_meV_per_atom": 0, "magnetic_order": "none"}, "run_times": {"this_property": ["r²SCAN relaxation in a fixed cell for the elastic constants, 9 runs (13 atoms, 4×4×4 k-mesh): from 9 s (3 steps) to 27 s (6 steps) on 16 vCPUs (AMD EPYC), summing to 2.8 min."]}}